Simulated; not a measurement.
{"reaction": "[Cr(C₂H₈N₂)(H₂O)₄]³⁺ ⇌ [Cr(C₂H₈N₂)(OH)(H₂O)₃]²⁺ + H⁺", "what": "Loss of a proton from Cr(III) with 1 × ethylenediamine, at a net charge of +3", "ligand": {"name": "ethylenediamine", "as_a_neutral_molecule": "C₂H₈N₂", "SMILES_without_its_movable_protons,_and_with_its_donors_numbered": "[NH2:1]CC[NH2:2]"}, "about": "An equilibrium in water at 25 °C and infinite dilution, of the sort that decides what wet etches, cleans and polishes dissolve and keep in solution. A complex here has one central atom, and is given in its lowest form found, with whatever number of bound waters that has. Ions and ligands are crossed to fill series, so many of these species would really precipitate, polymerise or react further, or form too slowly to be seen, and none of that is considered.", "series": ["Loss of a proton from M(III) with 1 × ethylenediamine, at a net charge of +3", "Loss of a proton from Cr(III) with 1 × L, at a net charge of +3", "Loss of a proton from Cr(III) with n × ethylenediamine, at a net charge of +3", "Loss of a proton from Cr(III) with 1 × ethylenediamine, at a net charge of q"], "method": {"solvent": "There are two models of the water, both inside a continuum. The fuller one gives each solute 12 explicit outer waters, beyond any that are bound to its centre. The other has no outer waters. The continuum has no hydrogen bonds, and hydrates small or highly charged ions too weakly, so without outer waters a reaction that neutralises charge is often too favourable by many powers of ten.", "structures": "The learned potential OrbMol-v2, with a cheap continuum and corrections from DFT, searched the number of bound waters, the donors, the protons' places, the shape and the conformation. The lowest forms were then relaxed in B3LYP-D4 by PySCF, in C-PCM water with SMD's radii, with def2-SVP on H to F, def2-TZVP on heavier atoms (less the main groups' f functions), and diffuse functions on N, chalcogens and halogens. They were ranked by their free energy in ωB97M-V, the main method, less 8 kJ/mol for each bound water, which is our estimate of its gain from outer waters. The lowest was given outer waters, as were any close second and any likely form with one or two more bound waters, which may last only among outer ones. The lowest of those was then taken, by that method and the potential's vibrations, or by DFT's own where those were in doubt. It's used in every method. The model with no outer waters uses the form from which that cluster was begun, which needn't be its own lowest. Except under its clusters, a species is described below as it is with no outer waters.", "outer_waters": "The learned potential searched about 250 arrangements of the outer waters on that form, and B3LYP-D4 relaxed the whole of the likeliest cluster in which the solute keeps its protons and ligands. Its vibrations are from one-sided differences of DFT's forces, less the potential's estimate of their anharmonic error. A solute X has the chemical potential of X(H₂O)₁₂, less that of (H₂O)₁₂ at a twelfth of the liquid's concentration. One minimum so stands for the liquid's many arrangements. Bound waters may come off as it relaxes, which leaves more than 12 outer ones, and those further ones are subtracted at water's own chemical potential. The solute's conformation isn't searched again among the waters, so it may keep an inner hydrogen bond that they would really open. A free ligand, or an ion with only water's ligands, usually has the mean of two or three independent searches. Any CCSD(T) value with outer waters is ωB97M-V's, plus what CCSD(T) changes in the reaction without them, in which each proton is for this counted as H₃O⁺ less H₂O. There is none if a species has another form among the waters.", "free_energies": "All methods share the terms for nuclear motion: a rigid rotor with B3LYP-D4's unscaled harmonic vibrations, from differences of its forces, with Grimme's free-rotor entropy for modes under about 100 cm⁻¹. Small imaginary wavenumbers, which waters' nearly free turns often give, count as real. The terms include the spin's multiplicity and the symmetry number, which for a complex and its clusters is that of its donors on the nearest ideal polyhedron, halved if it's chiral and its ligand isn't. A linear complex has the whole molecule's, if that is larger. Other forms, conformers and orbital degeneracy aren't counted. Solutes are at 1 mol/L, and water is the pure liquid.", "energies": "Final energies are single points by PySCF, in the def2-TZVPD basis with density fitting, in SMD's continuum of water at 25 °C, with SMD18's radii for Br and I and at least 2 Å for each metal. Elements past Kr have def2's scalar-relativistic core potentials, and there is no other relativity, no spin–orbit coupling and no counterpoise correction. The second continuum is C-PCM, with 1.2 times the van der Waals radii (1.32 Å for H, and at least 2.4 Å for metals) and no surface tensions. The values in a vacuum are on the same structures. There most ions with two or more negative charges don't bind their last electrons, which only the basis holds in. Open shells are unrestricted. Several fillings of the centre's open shell were tried where its levels lie close.", "water": "With outer waters, a water molecule's chemical potential is the step from (H₂O)₁₂ to (H₂O)₁₃, by the means of about 16 searches of each. Without them, it's that of one molecule in the continuum, at 55.34 mol/L.", "protons": "With outer waters, the proton's chemical potential is calculated, as the step from (H₂O)₁₂ to H⁺(H₂O)₁₂. Without them it isn't calculated: its hydration free energy is −1112.5 kJ/mol, which Tissandier and colleagues derived from measurements (as given by Kelly, Cramer and Truhlar, J. Phys. Chem. B 111, 408).", "properties": "Charges, spins and Wiberg's bond orders are of ωB97M-V's orbitals in SMD, in intrinsic atomic orbitals that are built on the free atoms' Hartree–Fock orbitals. The frontier levels are that calculation's too, where the lowest empty one is often a diffuse state, and the dipole is about the centre of mass.", "tests": "Of 464 species that were searched again with twice the starts, 13 came out over 14 kJ/mol lower with outer waters, which is 2.5 powers of ten in a constant, and 13 as much higher. The largest fall was 25 kJ/mol. Of 925 searches of outer waters on ions that had several, 1 ended over 25 kJ/mol above their middle one, or the lower of two. Such a stray is left out, but wouldn't be noticed in a complex with a ligand, which nearly always has only one. In 189 reactions with no outer waters, ωB97M-V/def2-QZVPPD was 2.9 kJ/mol from the main method on average (4.2% of their free energies' mean size). In 189 reactions with no outer waters, ωB97M-V by Psi4 was 0.9 kJ/mol from the main method on average (1.3% of their free energies' mean size).", "runs": "The runs below include those on rival forms, whose warnings needn't apply to the forms that are used."}, "results": [{"model": "with 12 outer waters", "equation": "[Cr(C₂H₈N₂)(H₂O)₄]³⁺ ⇌ [Cr(C₂H₈N₂)(OH)(H₂O)₃]²⁺ + H⁺", "known_error": "Against 183 pKa values of complexes and oxoacids that were measured, or follow from measured constants, ωB97M-V's values with 12 outer waters were 1.6 powers of ten off on average (26% of their mean size), with a mean error of −0.3. The other methods' average misses were: PBE0-D3(BJ) 2.2, r²SCAN-D4 2.6, CCSD(T) 2.1 (on 81). Between like-charged cases that differ only in the ion or the ligand, the 1548 changes were off by 55% of their measured mean size, and 90% of the 1221 of a power of ten or more had the right sign. Within one oxidation state, the 563 changes were off by 80% of their measured mean size, and 85% of the 362 of a power of ten or more had the right sign. The check of ωB97M-V, whose marks were 2 powers of ten, 50% and 85%, was missed. For the 15 with this case's charges, the mean error was −0.6, with a standard deviation of 1.4. For the 7 with this ion, the mean error was −0.6, with a standard deviation of 1.5. Too few have this ligand to give an error for those.", "scatter": "Independent searches of one solute's outer waters scatter by about 6 kJ/mol, which here is a standard deviation of about 1.4 in the value.", "pKa": {"ωB97M-V": 1.4, "PBE0-D3(BJ)": 0.8, "r²SCAN-D4": -0.2}, "agreement": "The 3 methods differ in sign, and span 1.6, or 114% of ωB97M-V's value. They share the structures and the model of the water, whose errors aren't in that spread."}, {"model": "with no outer waters", "equation": "[Cr(C₂H₈N₂)(H₂O)₄]³⁺ ⇌ [Cr(C₂H₈N₂)(OH)(H₂O)₃]²⁺ + H⁺", "known_error": "Against 184 pKa values of complexes and oxoacids that were measured, or follow from measured constants, ωB97M-V's values with no outer waters were 3.7 powers of ten off on average (61% of their mean size), with a mean error of −1.6. The other methods' average misses were: PBE0-D3(BJ) 3.7, r²SCAN-D4 3.6, LC-ωPBE-D3(BJ) 3.8, CCSD(T) 4.3 (on 98). Between like-charged cases that differ only in the ion or the ligand, the 1583 changes were off by 91% of their measured mean size, and 87% of the 1256 of a power of ten or more had the right sign. Within one oxidation state, the 564 changes were off by 118% of their measured mean size, and 85% of the 363 of a power of ten or more had the right sign. The check of ωB97M-V, whose marks were 2 powers of ten, 50% and 85%, was missed. For the 15 with this case's charges, the mean error was −6.8, with a standard deviation of 3.8. For the 7 with this ion, the mean error was −4.5, with a standard deviation of 3.0. Too few have this ligand to give an error for those.", "pKa": {"ωB97M-V": -4.0, "PBE0-D3(BJ)": -1.3, "r²SCAN-D4": -3.1, "LC-ωPBE-D3(BJ)": -0.9}, "agreement": "The 4 methods agree in sign, and span 3.1, or 78% of ωB97M-V's value. They share the structures and the model of the water, whose errors aren't in that spread.", "in_another_continuum": {"ωB97M-V in C-PCM": -9.6}}], "free_energy's_parts_kJ_per_mol": {"ωB97M-V energy in a vacuum": 186.8, "ωB97M-V SMD solvation": 962.5, "the protons' cited hydration": -1112.5, "B3LYP-D4 nuclear motion, with spin and symmetry": -59.5, "total with no outer waters": -22.7, "ωB97M-V change to the model with outer waters": 31.0, "total with 12 outer waters": 8.3}, "species": [{"species": "[Cr(C₂H₈N₂)(H₂O)₄]³⁺", "spin": "quartet", "spins_tried": ["quartet"], "ωB97M-V_⟨S²⟩": 3.772, "coordination_number": 6, "shape": "octahedral", "opposite_each_other": ["H₂O and H₂O", "H₂O and amine N of C₂H₈N₂", "H₂O and amine N of C₂H₈N₂"], "bonds_to_the_centre": [{"donor": "amine N of C₂H₈N₂", "B3LYP-D4_lengths_Å": [2.053, 2.053], "ωB97M-V_bond_orders": [0.44, 0.44]}, {"donor": "H₂O", "B3LYP-D4_lengths_Å": [2.008, 2.011, 2.03, 2.031], "ωB97M-V_bond_orders": [0.35, 0.34, 0.31, 0.31]}], "ωB97M-V_charges_e": {"Cr": 1.55, "C₂H₈N₂": 0.62, "H₂O, on average": 0.21}, "ωB97M-V_spin_on_the_centre": 3.03, "most_positive_proton": {"on": "O", "ωB97M-V_charge_e": 0.454, "B3LYP-D4_bond_length_Å": 0.974}, "ωB97M-V_levels_eV": {"highest filled": -11.98, "lowest empty": -0.219}, "ωB97M-V_dipole_D": 6.4, "ωB97M-V_SMD_solvation_energy_kJ_per_mol": -1864.9, "B3LYP-D4_zero_point_energy_kJ_per_mol": 573.8, "symmetry_number": 2, "searched": {"relaxations by the learned potential": 352, "constitutions ranked by DFT": 19, "forms that DFT began to relax": 10}, "other_forms": [{"form": "[Cr(C₂H₉N₂)(OH)(H₂O)₄]³⁺", "spin": "quartet", "shape": "octahedral", "donors": {"amine N of C₂H₉N₂": 1, "H₂O": 4, "OH": 1}, "the_ligands'_movable_protons_are_on": {"amine N": 1}, "free_energy_above_it_with_no_outer_waters_kJ_per_mol": {"ωB97M-V": 4.8, "PBE0-D3(BJ)": 2.9, "r²SCAN-D4": -4.2, "LC-ωPBE-D3(BJ)": 9.1}}], "B3LYP-D4_harmonic_wavenumbers_cm⁻¹": "73 94 105 124 138 153 164 170 189 201 215 225 230 290 314 379 390 417 435 444 456 472 497 504 524 550 671 690 717 735 773 813 878 894 991 1008 1070 1098 1114 1175 1270 1310 1327 1379 1423 1456 1463 1567 1570 1585 1606 1612 1628 3080 3086 3140 3151 3446 3449 3513 3517 3705 3709 3714 3718 3776 3779 3788 3792", "B3LYP-D4_atoms_Å": "Cr 0.000 0.000 0.000; N -1.975 0.212 0.519; C -2.669 1.054 -0.495; C -1.731 2.183 -0.878; N -0.419 1.578 -1.245; H -2.021 0.660 1.442; H -2.444 -0.695 0.617; H -3.620 1.437 -0.098; H -2.884 0.417 -1.365; H -1.562 2.853 -0.023; H -2.133 2.774 -1.713; H -0.444 1.236 -2.214; H 0.327 2.281 -1.216; O -0.446 -1.308 -1.457; O 1.938 -0.081 -0.602; O 0.520 1.315 1.430; O 0.276 -1.511 1.328; H 2.203 -0.811 -1.189; H -0.403 -2.202 1.415; H 0.748 0.948 2.303; H -1.202 -1.161 -2.054; H 1.136 -1.967 1.307; H 1.194 1.987 1.225; H 2.640 0.016 0.065; H -0.460 -2.250 -1.213", "forms_compared_with_outer_waters": {"about": "Each is from its own search, and as DFT left it. Their free energies are by ωB97M-V and the learned potential's vibrations, and are unsure by about 10 kJ/mol. ", "forms": [{"form": "[Cr(C₂H₈N₂)(H₂O)₄]³⁺", "spin": "quartet", "shape": "octahedral", "donors": {"amine N of C₂H₈N₂": 2, "H₂O": 4}, "free_energy_kJ_per_mol": 0}, {"form": "[Cr(C₂H₉N₂)(OH)(H₂O)₄]³⁺", "spin": "quartet", "shape": "octahedral", "donors": {"amine N of C₂H₉N₂": 1, "H₂O": 4, "OH": 1}, "the_ligands'_movable_protons_are_on": {"amine N": 1}, "free_energy_kJ_per_mol": 10}]}, "its_clusters_with_outer_waters": [{"hydrogen_bonds_given_to_the_outer_waters": 10, "hydrogen_bonds_taken_from_them": 2, "ωB97M-V_charge_on_them_e": 0.75, "B3LYP-D4_bonds_to_the_centre_Å": {"amine N of C₂H₈N₂": [2.064, 2.071], "H₂O": [1.996, 1.999, 2.022, 2.041]}, "ωB97M-V_chemical_potential_less_that_with_no_outer_waters_kJ_per_mol": -65.8}], "the_first_cluster's_B3LYP-D4_atoms_Å": "Cr 0.000 0.000 0.000; N -1.829 0.174 0.940; C -2.733 1.024 0.123; C -1.911 2.151 -0.478; N -0.738 1.548 -1.161; H -1.681 0.601 1.859; H -2.271 -0.742 1.108; H -3.563 1.414 0.730; H -3.155 0.394 -0.673; H -1.538 2.818 0.311; H -2.510 2.749 -1.180; H -1.021 1.198 -2.080; H -0.015 2.263 -1.344; O -0.797 -1.322 -1.266; O 1.757 -0.159 -1.027; O 0.711 1.416 1.218; O 0.559 -1.417 1.329; H 1.966 -1.113 -1.257; H 0.014 -2.258 1.422; H 0.826 1.129 2.165; H -0.741 -1.089 -2.241; H 1.521 -1.684 1.312; H 1.510 1.956 0.950; H 2.584 0.164 -0.578; H -0.523 -2.278 -1.185; O 3.150 -2.076 1.160; H 3.516 -2.748 1.755; H 3.073 -2.498 0.271; O -0.026 -3.868 -0.990; H -0.340 -3.979 -0.055; H -0.474 -4.542 -1.523; O 2.398 -2.716 -1.381; H 2.887 -3.034 -2.155; H 1.575 -3.259 -1.318; O -0.658 -0.545 -3.788; H -0.557 -1.250 -4.445; H 0.165 -0.001 -3.853; O -0.885 -3.591 1.521; H -1.819 -3.272 1.493; H -0.788 -4.158 2.325; O 2.851 2.756 0.445; H 3.478 1.997 0.456; H 3.216 3.427 1.042; O 0.731 0.263 3.617; H 0.663 -0.562 3.095; H 1.564 0.186 4.108; O 1.480 3.422 -1.936; H 2.047 3.209 -1.165; H 1.655 2.712 -2.586; O 4.085 0.340 0.261; H 4.860 0.196 -0.303; H 3.939 -0.509 0.742; O 1.596 1.037 -3.524; H 1.772 0.591 -2.664; H 2.366 0.844 -4.080; O -3.331 -2.397 1.268; H -3.959 -2.460 2.005; H -3.841 -2.647 0.481; O -0.618 -5.167 3.738; H -0.041 -5.935 3.598; H -0.226 -4.703 4.495"}, {"species": "[Cr(C₂H₈N₂)(OH)(H₂O)₃]²⁺", "spin": "quartet", "spins_tried": ["quartet"], "ωB97M-V_⟨S²⟩": 3.772, "coordination_number": 6, "shape": "octahedral", "opposite_each_other": ["H₂O and OH", "H₂O and amine N of C₂H₈N₂", "H₂O and amine N of C₂H₈N₂"], "bonds_to_the_centre": [{"donor": "amine N of C₂H₈N₂", "B3LYP-D4_lengths_Å": [2.067, 2.068], "ωB97M-V_bond_orders": [0.41, 0.41]}, {"donor": "OH", "B3LYP-D4_lengths_Å": [1.869], "ωB97M-V_bond_orders": [0.67]}, {"donor": "H₂O", "B3LYP-D4_lengths_Å": [2.057, 2.06, 2.089], "ωB97M-V_bond_orders": [0.29, 0.28, 0.25]}], "ωB97M-V_charges_e": {"Cr": 1.5, "C₂H₈N₂": 0.55, "H₂O, on average": 0.17, "OH": -0.56}, "ωB97M-V_spin_on_the_centre": 2.97, "most_positive_proton": {"on": "O", "ωB97M-V_charge_e": 0.445, "B3LYP-D4_bond_length_Å": 0.973}, "ωB97M-V_levels_eV": {"highest filled": -10.053, "lowest empty": 0.409}, "ωB97M-V_dipole_D": 9.4, "ωB97M-V_SMD_solvation_energy_kJ_per_mol": -902.4, "B3LYP-D4_zero_point_energy_kJ_per_mol": 536.2, "symmetry_number": 1, "searched": {"relaxations by the learned potential": 176, "constitutions ranked by DFT": 10, "forms that DFT began to relax": 9}, "other_forms": [{"form": "[Cr(C₂H₉N₂)(OH)₂(H₂O)₃]²⁺", "spin": "quartet", "shape": "octahedral", "donors": {"amine N of C₂H₉N₂": 1, "H₂O": 3, "OH": 2}, "the_ligands'_movable_protons_are_on": {"amine N": 1}, "free_energy_above_it_with_no_outer_waters_kJ_per_mol": {"ωB97M-V": 30.0, "PBE0-D3(BJ)": 27.7, "r²SCAN-D4": 21.5, "LC-ωPBE-D3(BJ)": 34.3}}], "B3LYP-D4_harmonic_wavenumbers_cm⁻¹": "39i 51 92 104 121 138 141 154 175 176 208 221 238 287 309 352 360 396 431 438 446 470 486 532 588 648 657 660 679 714 833 877 893 983 1011 1074 1089 1095 1163 1271 1305 1327 1380 1422 1454 1459 1573 1574 1577 1583 1598 3077 3079 3133 3144 3461 3463 3531 3532 3724 3729 3732 3784 3796 3805 3806", "B3LYP-D4_atoms_Å": "Cr 0.000 0.000 0.000; N -0.726 1.414 1.323; C -1.275 0.739 2.529; C -0.376 -0.440 2.858; N -0.222 -1.258 1.625; H 0.060 2.018 1.583; H -1.430 2.026 0.900; H -1.342 1.436 3.377; H -2.290 0.391 2.286; H 0.623 -0.091 3.154; H -0.793 -1.040 3.680; H 0.571 -1.899 1.716; H -1.052 -1.844 1.487; O 0.561 -1.583 -1.189; O 1.749 0.457 0.476; O -1.977 -0.418 -0.529; O 0.034 1.333 -1.570; H 1.415 -1.999 -0.981; H 2.424 -0.030 -0.021; H -2.512 0.303 -0.904; H 0.918 1.595 -1.880; H -2.125 -1.188 -1.103; H -0.488 1.122 -2.364; H 0.566 -1.423 -2.148", "its_clusters_with_outer_waters": [{"hydrogen_bonds_given_to_the_outer_waters": 7, "hydrogen_bonds_taken_from_them": 4, "ωB97M-V_charge_on_them_e": 0.35, "B3LYP-D4_bonds_to_the_centre_Å": {"amine N of C₂H₈N₂": [2.082, 2.083], "OH": [1.926], "H₂O": [2.026, 2.032, 2.037]}, "ωB97M-V_chemical_potential_less_that_with_no_outer_waters_kJ_per_mol": -41.9}], "the_first_cluster's_B3LYP-D4_atoms_Å": "Cr 0.000 0.000 0.000; N -0.662 1.614 1.139; C -1.194 1.133 2.439; C -0.312 -0.008 2.916; N -0.208 -0.998 1.815; H 0.138 2.239 1.301; H -1.367 2.165 0.644; H -1.224 1.945 3.180; H -2.221 0.778 2.276; H 0.702 0.356 3.136; H -0.718 -0.468 3.829; H 0.572 -1.639 1.983; H -1.054 -1.574 1.778; O 0.512 -1.731 -0.944; O 1.832 0.385 0.452; O -1.953 -0.385 -0.378; O 0.128 1.124 -1.688; H 1.480 -1.968 -0.986; H 2.414 0.381 -0.323; H -2.478 0.287 -0.896; H 1.047 1.332 -2.044; H -2.232 -1.292 -0.694; H -0.423 0.832 -2.463; H 0.106 -1.898 -1.841; O -1.457 3.471 -1.400; H -0.756 2.804 -1.560; H -1.352 4.129 -2.104; O -5.949 1.838 -1.520; H -6.472 1.603 -2.303; H -6.328 1.302 -0.805; O -2.659 -2.806 -1.254; H -2.103 -3.352 -0.654; H -2.121 -2.745 -2.073; O -3.254 1.424 -1.833; H -2.788 2.278 -1.668; H -4.222 1.581 -1.724; O -0.802 -2.149 -3.224; H -0.420 -2.597 -3.993; H -1.093 -1.255 -3.530; O 2.957 -1.633 1.760; H 3.746 -1.357 2.250; H 2.573 -0.797 1.367; O -0.701 -3.943 0.374; H -0.328 -4.784 0.068; H -0.141 -3.251 -0.037; O 2.494 1.744 -2.625; H 3.166 1.045 -2.409; H 2.491 1.810 -3.592; O 2.164 2.730 1.696; H 2.478 3.368 1.039; H 2.128 1.860 1.211; O 4.295 -0.161 -1.946; H 4.932 0.157 -1.288; H 3.913 -0.984 -1.558; O -1.561 0.410 -3.666; H -1.526 0.890 -4.507; H -2.345 0.759 -3.171; O 3.096 -2.370 -0.826; H 3.365 -3.277 -1.036; H 3.190 -2.263 0.157"}], "run_times": ["a search by a learned potential (OrbMol-v2, with a cheap continuum), with single points and forces by B3LYP-D4 in C-PCM water in PySCF, 3 runs (27 to 31 atoms): 594 to 1,145 s each on 8 vCPUs (AMD EPYC, Intel Xeon).", "relaxation of the likeliest forms by B3LYP-D4 in C-PCM water, in PySCF, 3 runs (27 to 31 atoms): 232 to 1,715 s each on 16 vCPUs (AMD EPYC, Intel Xeon).", "a search by a learned potential (OrbMol-v2, with a cheap continuum), with single points by B3LYP-D4 in C-PCM water in PySCF (3 atoms): 18 s on 8 vCPUs (AMD EPYC).", "relaxation of the likeliest forms by B3LYP-D4 in C-PCM water, in PySCF (3 atoms): 17 s on 4 vCPUs (AMD EPYC).", "vibrations by B3LYP-D4 in C-PCM water, in PySCF (3 atoms): 5 s on 4 vCPUs (AMD EPYC).", "def2-TZVPD single points in PySCF, in four functionals in SMD water, and in ωB97M-V also in C-PCM and a vacuum, 9 runs (3 to 28 atoms): 11 to 1,402 s each on 4 vCPUs (AMD EPYC).", "vibrations by B3LYP-D4 in C-PCM water, in PySCF, 4 runs (24 to 28 atoms): 608 to 1,419 s each on 16 vCPUs (AMD EPYC, Intel Xeon).", "a search of outer waters by a learned potential (OrbMol-v2, with a cheap continuum), 3 runs (60 to 64 atoms): 728 to 1,146 s each on 32 vCPUs (AMD EPYC, Intel Xeon).", "relaxation with outer waters by B3LYP-D4 in C-PCM water, in PySCF, 3 runs (60 to 64 atoms): 927 to 1,342 s each on 32 vCPUs (AMD EPYC).", "def2-TZVPD single points in PySCF, in three functionals in SMD water, 3 runs (60 to 64 atoms): 1,405 to 1,677 s each on 32 vCPUs (AMD EPYC, Intel Xeon).", "vibrations with outer waters by B3LYP-D4 in C-PCM water, in PySCF, 8 runs (60 to 61 atoms): 1,699 to 3,123 s each on 32 vCPUs (AMD EPYC, Intel Xeon)."]}